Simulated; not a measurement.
{"material": "amorphous La₀.₆Al₀.₄O₁.₅ on 4H-SiC", "family": "amorphous insulators on GaN and silicon carbide", "design": {"channel": "4H-SiC", "host": "La", "guest": "Al", "share": 0.4, "nitrogen": 0}, "what": "one periodic stack of amorphous La₀.₆Al₀.₄O₁.₅ and 4H-SiC(0001), with two interfaces", "formula": "Al15La23C120H24O69Si120", "method": "Quenched from the melt with the learned potential PET-MAD, and partly relaxed in r²SCAN with the channel's inner planes held. The barriers use this stack's line-up, HSE06 edges for the channel, and dielectric-dependent PBE0 edges for the vibrating glass. The channel is two mirrored halves, whose backs are capped with hydrogen and face each other across a gap.", "check_against_measurements": {"summary": "Barriers for holes were compared with 18 photoemission values from three groups, mostly of simple oxides on GaN. A change of insulator within one group's values was 0.63 eV off, against 1.03 eV for predicting no change, but among the metal oxides alone it was hardly better than predicting no change. Barriers for electrons failed the same check (1.6 eV off, no better than no change), and oxynitrides, the interface's own dipole and the other properties are unchecked.", "properties": {"barrier for holes": {"bar": "missed, with an error in a change of 0.63 eV, where 0.5 was allowed and predicting no change gives 1.03", "least_change_taken_as_resolved": "0.65 eV"}}, "failed": {"barrier for electrons": "an error in a change of 1.63 eV, against a bar of 0.50 and 1.60 for predicting no change"}}, "known_limit": "Against 12 measured cases on GaN and SiC, ten of this method's conduction edges were within about 0.8 eV, as often high as low. MgO's was about 3 eV too low, and that of an oxide of Al and Ti 1.5 eV too high. So a change in the barrier for electrons between insulators was no better than predicting none.", "caveats": ["By our own rule, a cell is partly crystallised if its cations' strongest Bragg peak is over half a perfect crystal's. Glassy ones have 0.15 to 0.4 of it, and some lie between.", "The hybrid's gaps of these glasses can miss those of real films by about 2 eV either way. Silica's is 9.9 eV against a measured 8.9 (Afanas'ev and Stesmans, 2000), and MgO's barriers on GaN are 2.3 eV for holes and 0.1 for electrons, against a measured 1.2 and 2.8 (Supardan and colleagues, 2019)."], "quench_ps": 13.8, "partly_crystallised": false, "strongest_bragg_peak_of_the_cations": 0.235, "barriers_ev": {"electrons": 0.71, "holes": 2.121}, "r2scan_gap_at_one_k_point_ev": 1.645, "largest_force_left_ev_angstrom": 0.138, "structure_from_learned_potential": {"lattice_angstrom": [[9.228, 5.328, 0.0], [-9.228, 5.328, 0.0], [0.0, 0.0, 45.69]], "sites_fractional": [["Si", 0.0031, 0.5103, 0.5986], ["Si", 0.1657, 0.8344, 0.5986], ["Si", 0.9987, 0.9994, 0.6007], ["Si", 0.165, 0.3349, 0.6023], ["Si", 0.3331, 0.6713, 0.601], ["Si", 0.3395, 0.1716, 0.6002], ["Si", 0.5023, 0.5023, 0.6021], ["Si", 0.6632, 0.8359, 0.6011], ["Si", 0.4994, 0.0031, 0.6003], ["Si", 0.677, 0.3356, 0.6008], ["Si", 0.8321, 0.6687, 0.6009], ["Si", 0.8324, 0.1663, 0.5969], ["C", 0.1699, 0.6704, 0.5848], ["C", 0.3334, 0.0026, 0.5858], ["C", 0.1677, 0.1692, 0.5875], ["C", 0.3335, 0.5018, 0.588], ["C", 0.4985, 0.8356, 0.5864], ["C", 0.5072, 0.3378, 0.5871], ["C", 0.6653, 0.6694, 0.5868], ["C", 0.8332, 0.9997, 0.5861], ["C", 0.6666, 0.1671, 0.5854], ["C", 0.835, 0.5039, 0.5857], ["C", 0.9989, 0.8345, 0.5858], ["C", 0.0005, 0.3378, 0.5866], ["Si", 0.1676, 0.6674, 0.5442], ["Si", 0.3333, 0.0005, 0.5448], ["Si", 0.1669, 0.1672, 0.5455], ["Si", 0.3335, 0.5003, 0.5458], ["Si", 0.4993, 0.8332, 0.5451], ["Si", 0.5017, 0.3346, 0.5454], ["Si", 0.666, 0.6668, 0.5454], ["Si", 0.8331, 0.9995, 0.5447], ["Si", 0.6665, 0.1667, 0.5444], ["Si", 0.8331, 0.5008, 0.5447], ["Si", 0.9995, 0.8334, 0.5448], ["Si", 0.0001, 0.3338, 0.5448], ["C", 0.1667, 0.5, 0.531], ["C", 0.3333, 0.8333, 0.531], ["C", 0.1667, 1.0, 0.531], ["C", 0.3333, 0.3333, 0.531], ["C", 0.5, 0.6667, 0.531], ["C", 0.5, 0.1667, 0.531], ["C", 0.6667, 0.5, 0.531], ["C", 0.8333, 0.8333, 0.531], ["C", 0.6667, 1.0, 0.531], ["C", 0.8333, 0.3333, 0.531], ["C", 0.0, 0.6667, 0.531], ["C", 0.0, 0.1667, 0.531], ["Si", 0.1667, 0.5, 0.4896], ["Si", 0.3333, 0.8333, 0.4896], ["Si", 0.1667, 1.0, 0.4896], ["Si", 0.3333, 0.3333, 0.4896], ["Si", 0.5, 0.6667, 0.4896], ["Si", 0.5, 0.1667, 0.4896], ["Si", 0.6667, 0.5, 0.4896], ["Si", 0.8333, 0.8333, 0.4896], ["Si", 0.6667, 1.0, 0.4896], ["Si", 0.8333, 0.3333, 0.4896], ["Si", 0.0, 0.6667, 0.4896], ["Si", 0.0, 0.1667, 0.4896], ["C", 0.1667, 0.6667, 0.4758], ["C", 0.3333, 0.0, 0.4758], ["C", 0.1667, 0.1667, 0.4758], ["C", 0.3333, 0.5, 0.4758], ["C", 0.5, 0.8333, 0.4758], ["C", 0.5, 0.3333, 0.4758], ["C", 0.6667, 0.6667, 0.4758], ["C", 0.8333, 0.0, 0.4758], ["C", 0.6667, 0.1667, 0.4758], ["C", 0.8333, 0.5, 0.4758], ["C", 0.0, 0.8333, 0.4758], ["C", 0.0, 0.3333, 0.4758], ["Si", 0.1667, 0.6667, 0.4345], ["Si", 0.3333, 0.0, 0.4345], ["Si", 0.1667, 0.1667, 0.4345], ["Si", 0.3333, 0.5, 0.4345], ["Si", 0.5, 0.8333, 0.4345], ["Si", 0.5, 0.3333, 0.4345], ["Si", 0.6667, 0.6667, 0.4345], ["Si", 0.8333, 0.0, 0.4345], ["Si", 0.6667, 0.1667, 0.4345], ["Si", 0.8333, 0.5, 0.4345], ["Si", 0.0, 0.8333, 0.4345], ["Si", 0.0, 0.3333, 0.4345], ["C", 1.0, 0.5, 0.4208], ["C", 0.1667, 0.8333, 0.4208], ["C", 0.0, 0.0, 0.4208], ["C", 0.1667, 0.3333, 0.4208], ["C", 0.3333, 0.6667, 0.4208], ["C", 0.3333, 0.1667, 0.4208], ["C", 0.5, 0.5, 0.4208], ["C", 0.6667, 0.8333, 0.4208], ["C", 0.5, 1.0, 0.4208], ["C", 0.6667, 0.3333, 0.4208], ["C", 0.8333, 0.6667, 0.4208], ["C", 0.8333, 0.1667, 0.4208], ["Si", 1.0, 0.5, 0.3794], ["Si", 0.1667, 0.8333, 0.3794], ["Si", 0.0, 0.0, 0.3794], ["Si", 0.1667, 0.3333, 0.3794], ["Si", 0.3333, 0.6667, 0.3794], ["Si", 0.3333, 0.1667, 0.3794], ["Si", 0.5, 0.5, 0.3794], ["Si", 0.6667, 0.8333, 0.3794], ["Si", 0.5, 1.0, 0.3794], ["Si", 0.6667, 0.3333, 0.3794], ["Si", 0.8333, 0.6667, 0.3794], ["Si", 0.8333, 0.1667, 0.3794], ["C", 0.1667, 0.6667, 0.3656], ["C", 0.3333, 0.0, 0.3656], ["C", 0.1667, 0.1667, 0.3656], ["C", 0.3333, 0.5, 0.3656], ["C", 0.5, 0.8333, 0.3656], ["C", 0.5, 0.3333, 0.3656], ["C", 0.6667, 0.6667, 0.3656], ["C", 0.8333, 0.0, 0.3656], ["C", 0.6667, 0.1667, 0.3656], ["C", 0.8333, 0.5, 0.3656], ["C", 0.0, 0.8333, 0.3656], ["C", 0.0, 0.3333, 0.3656], ["H", 0.1667, 0.6667, 0.3421], ["H", 0.3333, 0.0, 0.3421], ["H", 0.1667, 0.1667, 0.3421], ["H", 0.3333, 0.5, 0.3421], ["H", 0.5, 0.8333, 0.3421], ["H", 0.5, 0.3333, 0.3421], ["H", 0.6667, 0.6667, 0.3421], ["H", 0.8333, 0.0, 0.3421], ["H", 0.6667, 0.1667, 0.3421], ["H", 0.8333, 0.5, 0.3421], ["H", 0.0, 0.8333, 0.3421], ["H", 0.0, 0.3333, 0.3421], ["Si", 0.0013, 0.5019, 0.0028], ["Si", 0.1676, 0.8358, 0.0004], ["Si", 0.0006, 0.0029, 0.9975], ["Si", 0.1684, 0.337, 0.9973], ["Si", 0.3329, 0.6719, 0.9987], ["Si", 0.3391, 0.1693, 0.9997], ["Si", 0.5005, 0.5001, 0.0021], ["Si", 0.6646, 0.8325, 0.9987], ["Si", 0.5026, 0.0032, 0.9983], ["Si", 0.6665, 0.335, 0.0017], ["Si", 0.8324, 0.6681, 0.0024], ["Si", 0.8363, 0.1692, 0.9992], ["C", 0.1677, 0.6697, 0.0144], ["C", 0.3352, 0.0008, 0.0131], ["C", 0.1694, 0.1695, 0.0119], ["C", 0.3336, 0.5033, 0.0127], ["C", 0.5007, 0.8366, 0.0128], ["C", 0.5011, 0.3344, 0.0151], ["C", 0.6669, 0.6685, 0.0143], ["C", 0.833, 0.0002, 0.0125], ["C", 0.6682, 0.1687, 0.0132], ["C", 0.8327, 0.5011, 0.0149], ["C", 1.0, 0.8356, 0.0133], ["C", 0.0025, 0.3348, 0.0135], ["Si", 0.1675, 0.6676, 0.0555], ["Si", 0.3337, 0.9999, 0.0548], ["Si", 0.167, 0.1673, 0.0541], ["Si", 0.3327, 0.5003, 0.0546], ["Si", 0.5002, 0.8342, 0.0545], ["Si", 0.4997, 0.3331, 0.0559], ["Si", 0.6668, 0.6676, 0.0556], ["Si", 0.8333, 1.0, 0.0544], ["Si", 0.6667, 0.1664, 0.0549], ["Si", 0.8329, 0.5, 0.056], ["Si", 0.0001, 0.8343, 0.0551], ["Si", 0.0008, 0.333, 0.055], ["C", 0.1667, 0.5, 0.0688], ["C", 0.3333, 0.8333, 0.0688], ["C", 0.1667, 1.0, 0.0688], ["C", 0.3333, 0.3333, 0.0688], ["C", 0.5, 0.6667, 0.0688], ["C", 0.5, 0.1667, 0.0688], ["C", 0.6667, 0.5, 0.0688], ["C", 0.8333, 0.8333, 0.0688], ["C", 0.6667, 1.0, 0.0688], ["C", 0.8333, 0.3333, 0.0688], ["C", 0.0, 0.6667, 0.0688], ["C", 0.0, 0.1667, 0.0688], ["Si", 0.1667, 0.5, 0.1102], ["Si", 0.3333, 0.8333, 0.1102], ["Si", 0.1667, 1.0, 0.1102], ["Si", 0.3333, 0.3333, 0.1102], ["Si", 0.5, 0.6667, 0.1102], ["Si", 0.5, 0.1667, 0.1102], ["Si", 0.6667, 0.5, 0.1102], ["Si", 0.8333, 0.8333, 0.1102], ["Si", 0.6667, 1.0, 0.1102], ["Si", 0.8333, 0.3333, 0.1102], ["Si", 0.0, 0.6667, 0.1102], ["Si", 0.0, 0.1667, 0.1102], ["C", 0.1667, 0.6667, 0.124], ["C", 0.3333, 0.0, 0.124], ["C", 0.1667, 0.1667, 0.124], ["C", 0.3333, 0.5, 0.124], ["C", 0.5, 0.8333, 0.124], ["C", 0.5, 0.3333, 0.124], ["C", 0.6667, 0.6667, 0.124], ["C", 0.8333, 0.0, 0.124], ["C", 0.6667, 0.1667, 0.124], ["C", 0.8333, 0.5, 0.124], ["C", 0.0, 0.8333, 0.124], ["C", 0.0, 0.3333, 0.124], ["Si", 0.1667, 0.6667, 0.1653], ["Si", 0.3333, 0.0, 0.1653], ["Si", 0.1667, 0.1667, 0.1653], ["Si", 0.3333, 0.5, 0.1653], ["Si", 0.5, 0.8333, 0.1653], ["Si", 0.5, 0.3333, 0.1653], ["Si", 0.6667, 0.6667, 0.1653], ["Si", 0.8333, 0.0, 0.1653], ["Si", 0.6667, 0.1667, 0.1653], ["Si", 0.8333, 0.5, 0.1653], ["Si", 0.0, 0.8333, 0.1653], ["Si", 0.0, 0.3333, 0.1653], ["C", 1.0, 0.5, 0.179], ["C", 0.1667, 0.8333, 0.179], ["C", 0.0, 0.0, 0.179], ["C", 0.1667, 0.3333, 0.179], ["C", 0.3333, 0.6667, 0.179], ["C", 0.3333, 0.1667, 0.179], ["C", 0.5, 0.5, 0.179], ["C", 0.6667, 0.8333, 0.179], ["C", 0.5, 1.0, 0.179], ["C", 0.6667, 0.3333, 0.179], ["C", 0.8333, 0.6667, 0.179], ["C", 0.8333, 0.1667, 0.179], ["Si", 1.0, 0.5, 0.2204], ["Si", 0.1667, 0.8333, 0.2204], ["Si", 0.0, 0.0, 0.2204], ["Si", 0.1667, 0.3333, 0.2204], ["Si", 0.3333, 0.6667, 0.2204], ["Si", 0.3333, 0.1667, 0.2204], ["Si", 0.5, 0.5, 0.2204], ["Si", 0.6667, 0.8333, 0.2204], ["Si", 0.5, 1.0, 0.2204], ["Si", 0.6667, 0.3333, 0.2204], ["Si", 0.8333, 0.6667, 0.2204], ["Si", 0.8333, 0.1667, 0.2204], ["C", 0.1667, 0.6667, 0.2342], ["C", 0.3333, 0.0, 0.2342], ["C", 0.1667, 0.1667, 0.2342], ["C", 0.3333, 0.5, 0.2342], ["C", 0.5, 0.8333, 0.2342], ["C", 0.5, 0.3333, 0.2342], ["C", 0.6667, 0.6667, 0.2342], ["C", 0.8333, 0.0, 0.2342], ["C", 0.6667, 0.1667, 0.2342], ["C", 0.8333, 0.5, 0.2342], ["C", 0.0, 0.8333, 0.2342], ["C", 0.0, 0.3333, 0.2342], ["H", 0.1667, 0.6667, 0.2577], ["H", 0.3333, 0.0, 0.2577], ["H", 0.1667, 0.1667, 0.2577], ["H", 0.3333, 0.5, 0.2577], ["H", 0.5, 0.8333, 0.2577], ["H", 0.5, 0.3333, 0.2577], ["H", 0.6667, 0.6667, 0.2577], ["H", 0.8333, 0.0, 0.2577], ["H", 0.6667, 0.1667, 0.2577], ["H", 0.8333, 0.5, 0.2577], ["H", 0.0, 0.8333, 0.2577], ["H", 0.0, 0.3333, 0.2577], ["O", 0.0011, 0.8535, 0.703], ["O", 0.2461, 0.9052, 0.7418], ["O", 0.131, 0.5215, 0.682], ["La", 0.554, 0.3426, 0.6706], ["O", 0.7772, 0.0993, 0.857], ["O", 0.8255, 0.6662, 0.6359], ["O", 0.673, 0.5443, 0.698], ["O", 0.1517, 0.8231, 0.9641], ["O", 0.0722, 0.6462, 0.7956], ["O", 0.5315, 0.1491, 0.7109], ["La", 0.0668, 0.0645, 0.78], ["La", 0.7739, 0.7792, 0.6719], ["O", 0.3598, 0.6623, 0.7736], ["O", 0.2323, 0.8102, 0.6855], ["La", 0.5037, 0.2848, 0.793], ["O", 0.7203, 0.3724, 0.7591], ["Al", 0.8629, 0.1245, 0.7204], ["Al", 0.1657, 0.6749, 0.656], ["O", 0.3528, 0.176, 0.6356], ["O", 0.0402, 0.3676, 0.7998], ["O", 0.0366, 0.1615, 0.7333], ["O", 0.2464, 0.0461, 0.8026], ["Al", 0.8228, 0.8435, 0.8183], ["O", 0.1685, 0.3434, 0.9614], ["La", 0.1706, 0.0127, 0.666], ["La", 0.2803, 0.8597, 0.9123], ["O", 0.6431, 0.7257, 0.8286], ["O", 0.8325, 0.015, 0.8045], ["O", 0.9654, 0.1476, 0.9037], ["La", 0.0643, 0.4741, 0.7516], ["O", 0.9945, 0.515, 0.967], ["O", 0.3399, 0.9299, 0.8556], ["La", 0.9264, 0.4797, 0.828], ["O", 0.2998, 0.523, 0.842], ["O", 0.6592, 0.3438, 0.9644], ["La", 0.291, 0.8505, 0.7932], ["O", 0.5231, 0.943, 0.8986], ["O", 0.4144, 0.135, 0.9111], ["La", 0.5478, 0.5047, 0.8628], ["O", 0.5615, 0.5643, 0.766], ["Al", 0.6758, 0.2034, 0.7409], ["O", 0.0086, 0.6277, 0.7322], ["La", 0.3458, 0.5174, 0.6756], ["O", 0.6508, 0.8148, 0.9632], ["La", 0.7211, 0.9875, 0.926], ["La", 0.4414, 0.61, 0.9303], ["Al", 0.963, 0.194, 0.8666], ["O", 0.2756, 0.4391, 0.7338], ["O", 0.2888, 0.2617, 0.6892], ["La", 0.5404, 0.9307, 0.677], ["O", 0.7819, 0.5501, 0.8549], ["O", 0.4602, 0.2741, 0.845], ["Al", 0.2197, 0.4814, 0.8769], ["O", 0.3012, 0.3995, 0.8972], ["O", 0.6567, 0.8442, 0.6363], ["La", 0.4925, 0.8005, 0.8569], ["O", 0.5055, 0.1023, 0.7662], ["O", 0.1612, 0.8217, 0.6341], ["O", 0.5052, 0.0148, 0.6353], ["O", 0.8601, 0.817, 0.7808], ["Al", 0.2271, 0.2605, 0.7242], ["Al", 0.5333, 0.1769, 0.942], ["Al", 0.1194, 0.7918, 0.7154], ["O", 0.0264, 0.3873, 0.8722], ["La", 0.1861, 0.1617, 0.9295], ["O", 0.1133, 0.9412, 0.8992], ["O", 0.0163, 0.5303, 0.6341], ["O", 0.1023, 0.2149, 0.8418], ["O", 0.3281, 0.6808, 0.9634], ["Al", 0.3874, 0.0817, 0.7374], ["O", 0.7138, 0.0489, 0.7449], ["Al", 0.6648, 0.5006, 0.9485], ["O", 0.1482, 0.3359, 0.6379], ["Al", 0.9983, 0.6681, 0.9514], ["O", 0.8596, 0.2908, 0.7194], ["O", 0.311, 0.1901, 0.7465], ["La", 0.7822, 0.6048, 0.743], ["O", 0.9606, 0.8855, 0.8433], ["La", 0.9525, 0.3592, 0.9273], ["O", 0.0034, 0.0041, 0.9622], ["O", 0.9904, 0.9891, 0.6363], ["Al", 0.1861, 0.374, 0.8188], ["Al", 0.7292, 0.0909, 0.8189], ["O", 0.7052, 0.3312, 0.6361], ["O", 0.29, 0.6504, 0.894], ["La", 0.9363, 0.3161, 0.6619], ["La", 0.2142, 0.0598, 0.8538], ["O", 0.7015, 0.225, 0.9181], ["O", 0.3219, 0.6795, 0.6374], ["O", 0.9972, 0.6374, 0.9148], ["O", 0.3674, 0.1758, 0.9643], ["O", 0.5362, 0.7336, 0.6938], ["O", 0.7101, 0.2472, 0.8191], ["O", 0.2988, 0.3609, 0.7924], ["O", 0.8295, 0.6491, 0.9646], ["O", 0.5534, 0.9369, 0.8117], ["La", 0.5817, 0.1654, 0.8724], ["La", 0.618, 0.8256, 0.7727], ["O", 0.5175, 0.4987, 0.9663], ["O", 0.6421, 0.5161, 0.9122], ["O", 0.5001, 0.4978, 0.638], ["O", 0.8411, 0.1768, 0.9637], ["La", 0.876, 0.7477, 0.8882], ["Al", 0.378, 0.5074, 0.7665], ["O", 0.6353, 0.7566, 0.8936], ["O", 0.8133, 0.0551, 0.6853], ["O", 0.5119, 0.0213, 0.9621]]}, "structure_after_r2scan": {"lattice_angstrom": [[9.228, 5.328, 0.0], [-9.228, 5.328, 0.0], [0.0, 0.0, 45.69]], "sites_fractional": [["Si", 0.0016, 0.5093, 0.5987], ["Si", 0.1656, 0.8324, 0.5984], ["Si", 0.9994, 0.9971, 0.6003], ["Si", 0.1639, 0.3316, 0.6025], ["Si", 0.3325, 0.6689, 0.6011], ["Si", 0.3349, 0.1661, 0.6001], ["Si", 0.5014, 0.4988, 0.6024], ["Si", 0.6616, 0.8316, 0.6011], ["Si", 0.4976, 0.0001, 0.6004], ["Si", 0.677, 0.3349, 0.6007], ["Si", 0.8331, 0.667, 0.6003], ["Si", 0.8313, 0.1644, 0.5911], ["C", 0.1693, 0.668, 0.5849], ["C", 0.3329, 0.0002, 0.5857], ["C", 0.1662, 0.1674, 0.5872], ["C", 0.3325, 0.4994, 0.5884], ["C", 0.4981, 0.8336, 0.5866], ["C", 0.5049, 0.3337, 0.5877], ["C", 0.6649, 0.6667, 0.587], ["C", 0.8322, 0.9975, 0.5863], ["C", 0.6652, 0.1652, 0.5852], ["C", 0.8343, 0.5019, 0.5854], ["C", 0.9991, 0.833, 0.5855], ["C", 0.9989, 0.3354, 0.5869], ["Si", 0.1674, 0.6673, 0.5444], ["Si", 0.333, 0.9996, 0.5448], ["Si", 0.1672, 0.1669, 0.5455], ["Si", 0.3337, 0.4998, 0.546], ["Si", 0.4987, 0.8324, 0.5452], ["Si", 0.5015, 0.3341, 0.5457], ["Si", 0.6655, 0.666, 0.5456], ["Si", 0.8329, 0.9984, 0.544], ["Si", 0.6653, 0.1662, 0.5437], ["Si", 0.8331, 0.5009, 0.5447], ["Si", 0.0, 0.8333, 0.5448], ["Si", 0.0004, 0.3343, 0.5441], ["C", 0.1667, 0.5, 0.531], ["C", 0.3333, 0.8333, 0.531], ["C", 0.1667, 1.0, 0.531], ["C", 0.3333, 0.3333, 0.531], ["C", 0.5, 0.6667, 0.531], ["C", 0.5, 0.1667, 0.531], ["C", 0.6667, 0.5, 0.531], ["C", 0.8333, 0.8333, 0.531], ["C", 0.6667, 1.0, 0.531], ["C", 0.8333, 0.3333, 0.531], ["C", 0.0, 0.6667, 0.531], ["C", 0.0, 0.1667, 0.531], ["Si", 0.1667, 0.5, 0.4896], ["Si", 0.3333, 0.8333, 0.4896], ["Si", 0.1667, 1.0, 0.4896], ["Si", 0.3333, 0.3333, 0.4896], ["Si", 0.5, 0.6667, 0.4896], ["Si", 0.5, 0.1667, 0.4896], ["Si", 0.6667, 0.5, 0.4896], ["Si", 0.8333, 0.8333, 0.4896], ["Si", 0.6667, 1.0, 0.4896], ["Si", 0.8333, 0.3333, 0.4896], ["Si", 0.0, 0.6667, 0.4896], ["Si", 0.0, 0.1667, 0.4896], ["C", 0.1667, 0.6667, 0.4758], ["C", 0.3333, 0.0, 0.4758], ["C", 0.1667, 0.1667, 0.4758], ["C", 0.3333, 0.5, 0.4758], ["C", 0.5, 0.8333, 0.4758], ["C", 0.5, 0.3333, 0.4758], ["C", 0.6667, 0.6667, 0.4758], ["C", 0.8333, 0.0, 0.4758], ["C", 0.6667, 0.1667, 0.4758], ["C", 0.8333, 0.5, 0.4758], ["C", 0.0, 0.8333, 0.4758], ["C", 0.0, 0.3333, 0.4758], ["Si", 0.1667, 0.6667, 0.4345], ["Si", 0.3333, 0.0, 0.4345], ["Si", 0.1667, 0.1667, 0.4345], ["Si", 0.3333, 0.5, 0.4345], ["Si", 0.5, 0.8333, 0.4345], ["Si", 0.5, 0.3333, 0.4345], ["Si", 0.6667, 0.6667, 0.4345], ["Si", 0.8333, 0.0, 0.4345], ["Si", 0.6667, 0.1667, 0.4345], ["Si", 0.8333, 0.5, 0.4345], ["Si", 0.0, 0.8333, 0.4345], ["Si", 0.0, 0.3333, 0.4345], ["C", 1.0, 0.5, 0.4208], ["C", 0.1667, 0.8333, 0.4208], ["C", 0.0, 0.0, 0.4208], ["C", 0.1667, 0.3333, 0.4208], ["C", 0.3333, 0.6667, 0.4208], ["C", 0.3333, 0.1667, 0.4208], ["C", 0.5, 0.5, 0.4208], ["C", 0.6667, 0.8333, 0.4208], ["C", 0.5, 1.0, 0.4208], ["C", 0.6667, 0.3333, 0.4208], ["C", 0.8333, 0.6667, 0.4208], ["C", 0.8333, 0.1667, 0.4208], ["Si", 1.0, 0.5, 0.3794], ["Si", 0.1667, 0.8333, 0.3794], ["Si", 0.0, 0.0, 0.3794], ["Si", 0.1667, 0.3333, 0.3794], ["Si", 0.3333, 0.6667, 0.3794], ["Si", 0.3333, 0.1667, 0.3794], ["Si", 0.5, 0.5, 0.3794], ["Si", 0.6667, 0.8333, 0.3794], ["Si", 0.5, 1.0, 0.3794], ["Si", 0.6667, 0.3333, 0.3794], ["Si", 0.8333, 0.6667, 0.3794], ["Si", 0.8333, 0.1667, 0.3794], ["C", 0.1667, 0.6667, 0.3656], ["C", 0.3333, 0.0, 0.3656], ["C", 0.1667, 0.1667, 0.3656], ["C", 0.3333, 0.5, 0.3656], ["C", 0.5, 0.8333, 0.3656], ["C", 0.5, 0.3333, 0.3656], ["C", 0.6667, 0.6667, 0.3656], ["C", 0.8333, 0.0, 0.3656], ["C", 0.6667, 0.1667, 0.3656], ["C", 0.8333, 0.5, 0.3656], ["C", 0.0, 0.8333, 0.3656], ["C", 0.0, 0.3333, 0.3656], ["H", 0.1667, 0.6667, 0.3421], ["H", 0.3333, 0.0, 0.3421], ["H", 0.1667, 0.1667, 0.3421], ["H", 0.3333, 0.5, 0.3421], ["H", 0.5, 0.8333, 0.3421], ["H", 0.5, 0.3333, 0.3421], ["H", 0.6667, 0.6667, 0.3421], ["H", 0.8333, 0.0, 0.3421], ["H", 0.6667, 0.1667, 0.3421], ["H", 0.8333, 0.5, 0.3421], ["H", 0.0, 0.8333, 0.3421], ["H", 0.0, 0.3333, 0.3421], ["Si", 0.0002, 0.4995, 0.0027], ["Si", 0.1662, 0.8329, 0.9998], ["Si", 0.9989, 0.9995, 0.9979], ["Si", 0.1677, 0.3343, 0.997], ["Si", 0.3318, 0.6692, 0.9988], ["Si", 0.338, 0.167, 0.9994], ["Si", 0.5001, 0.4978, 0.0027], ["Si", 0.6629, 0.8293, 0.9991], ["Si", 0.5012, 0.0001, 0.9984], ["Si", 0.6651, 0.3315, 0.0018], ["Si", 0.8311, 0.6654, 0.0023], ["Si", 0.8343, 0.1659, 0.9994], ["C", 0.1666, 0.6676, 0.0143], ["C", 0.3336, 0.9983, 0.0128], ["C", 0.1685, 0.1672, 0.0119], ["C", 0.3329, 0.5008, 0.0127], ["C", 0.4994, 0.8342, 0.013], ["C", 0.5, 0.3316, 0.0152], ["C", 0.6666, 0.6664, 0.0146], ["C", 0.8319, 0.9977, 0.0127], ["C", 0.6669, 0.166, 0.0134], ["C", 0.8315, 0.4985, 0.0148], ["C", 0.9991, 0.8329, 0.0133], ["C", 0.0014, 0.3326, 0.0133], ["Si", 0.1674, 0.6673, 0.0553], ["Si", 0.3332, 0.9992, 0.0546], ["Si", 0.167, 0.167, 0.054], ["Si", 0.3325, 0.4999, 0.0546], ["Si", 0.4998, 0.8339, 0.0545], ["Si", 0.4995, 0.3324, 0.0558], ["Si", 0.6669, 0.6672, 0.0556], ["Si", 0.833, 0.9995, 0.0543], ["Si", 0.6664, 0.166, 0.0549], ["Si", 0.8325, 0.4994, 0.0559], ["Si", 0.9999, 0.8336, 0.0549], ["Si", 0.0007, 0.3327, 0.0548], ["C", 0.1667, 0.5, 0.0688], ["C", 0.3333, 0.8333, 0.0688], ["C", 0.1667, 1.0, 0.0688], ["C", 0.3333, 0.3333, 0.0688], ["C", 0.5, 0.6667, 0.0688], ["C", 0.5, 0.1667, 0.0688], ["C", 0.6667, 0.5, 0.0688], ["C", 0.8333, 0.8333, 0.0688], ["C", 0.6667, 1.0, 0.0688], ["C", 0.8333, 0.3333, 0.0688], ["C", 0.0, 0.6667, 0.0688], ["C", 0.0, 0.1667, 0.0688], ["Si", 0.1667, 0.5, 0.1102], ["Si", 0.3333, 0.8333, 0.1102], ["Si", 0.1667, 1.0, 0.1102], ["Si", 0.3333, 0.3333, 0.1102], ["Si", 0.5, 0.6667, 0.1102], ["Si", 0.5, 0.1667, 0.1102], ["Si", 0.6667, 0.5, 0.1102], ["Si", 0.8333, 0.8333, 0.1102], ["Si", 0.6667, 1.0, 0.1102], ["Si", 0.8333, 0.3333, 0.1102], ["Si", 0.0, 0.6667, 0.1102], ["Si", 0.0, 0.1667, 0.1102], ["C", 0.1667, 0.6667, 0.124], ["C", 0.3333, 0.0, 0.124], ["C", 0.1667, 0.1667, 0.124], ["C", 0.3333, 0.5, 0.124], ["C", 0.5, 0.8333, 0.124], ["C", 0.5, 0.3333, 0.124], ["C", 0.6667, 0.6667, 0.124], ["C", 0.8333, 0.0, 0.124], ["C", 0.6667, 0.1667, 0.124], ["C", 0.8333, 0.5, 0.124], ["C", 0.0, 0.8333, 0.124], ["C", 0.0, 0.3333, 0.124], ["Si", 0.1667, 0.6667, 0.1653], ["Si", 0.3333, 0.0, 0.1653], ["Si", 0.1667, 0.1667, 0.1653], ["Si", 0.3333, 0.5, 0.1653], ["Si", 0.5, 0.8333, 0.1653], ["Si", 0.5, 0.3333, 0.1653], ["Si", 0.6667, 0.6667, 0.1653], ["Si", 0.8333, 0.0, 0.1653], ["Si", 0.6667, 0.1667, 0.1653], ["Si", 0.8333, 0.5, 0.1653], ["Si", 0.0, 0.8333, 0.1653], ["Si", 0.0, 0.3333, 0.1653], ["C", 1.0, 0.5, 0.179], ["C", 0.1667, 0.8333, 0.179], ["C", 0.0, 0.0, 0.179], ["C", 0.1667, 0.3333, 0.179], ["C", 0.3333, 0.6667, 0.179], ["C", 0.3333, 0.1667, 0.179], ["C", 0.5, 0.5, 0.179], ["C", 0.6667, 0.8333, 0.179], ["C", 0.5, 1.0, 0.179], ["C", 0.6667, 0.3333, 0.179], ["C", 0.8333, 0.6667, 0.179], ["C", 0.8333, 0.1667, 0.179], ["Si", 1.0, 0.5, 0.2204], ["Si", 0.1667, 0.8333, 0.2204], ["Si", 0.0, 0.0, 0.2204], ["Si", 0.1667, 0.3333, 0.2204], ["Si", 0.3333, 0.6667, 0.2204], ["Si", 0.3333, 0.1667, 0.2204], ["Si", 0.5, 0.5, 0.2204], ["Si", 0.6667, 0.8333, 0.2204], ["Si", 0.5, 1.0, 0.2204], ["Si", 0.6667, 0.3333, 0.2204], ["Si", 0.8333, 0.6667, 0.2204], ["Si", 0.8333, 0.1667, 0.2204], ["C", 0.1667, 0.6667, 0.2342], ["C", 0.3333, 0.0, 0.2342], ["C", 0.1667, 0.1667, 0.2342], ["C", 0.3333, 0.5, 0.2342], ["C", 0.5, 0.8333, 0.2342], ["C", 0.5, 0.3333, 0.2342], ["C", 0.6667, 0.6667, 0.2342], ["C", 0.8333, 0.0, 0.2342], ["C", 0.6667, 0.1667, 0.2342], ["C", 0.8333, 0.5, 0.2342], ["C", 0.0, 0.8333, 0.2342], ["C", 0.0, 0.3333, 0.2342], ["H", 0.1667, 0.6667, 0.2577], ["H", 0.3333, 0.0, 0.2577], ["H", 0.1667, 0.1667, 0.2577], ["H", 0.3333, 0.5, 0.2577], ["H", 0.5, 0.8333, 0.2577], ["H", 0.5, 0.3333, 0.2577], ["H", 0.6667, 0.6667, 0.2577], ["H", 0.8333, 0.0, 0.2577], ["H", 0.6667, 0.1667, 0.2577], ["H", 0.8333, 0.5, 0.2577], ["H", 0.0, 0.8333, 0.2577], ["H", 0.0, 0.3333, 0.2577], ["O", 0.9782, 0.8337, 0.7077], ["O", 0.2124, 0.8712, 0.7431], ["O", 0.1315, 0.519, 0.6821], ["La", 0.5332, 0.305, 0.6694], ["O", 0.7717, 0.0722, 0.8571], ["O", 0.833, 0.663, 0.6354], ["O", 0.6523, 0.5098, 0.6957], ["O", 0.1484, 0.8185, 0.9635], ["O", 0.0539, 0.6165, 0.7933], ["O", 0.5162, 0.1098, 0.7098], ["La", 0.0492, 0.9619, 0.7656], ["La", 0.7545, 0.7428, 0.6716], ["O", 0.3434, 0.6341, 0.7741], ["O", 0.2115, 0.7996, 0.6857], ["La", 0.4723, 0.2387, 0.792], ["O", 0.681, 0.3257, 0.7589], ["Al", 0.8589, 0.1073, 0.7195], ["Al", 0.1655, 0.6721, 0.6556], ["O", 0.3362, 0.1611, 0.6356], ["O", 0.0326, 0.3451, 0.8012], ["O", 0.0284, 0.1294, 0.7311], ["O", 0.2288, 0.0099, 0.7992], ["Al", 0.8079, 0.8043, 0.8167], ["O", 0.1694, 0.3395, 0.961], ["La", 0.1526, 0.9974, 0.6667], ["La", 0.267, 0.843, 0.9092], ["O", 0.6368, 0.6864, 0.8319], ["O", 0.8163, 0.9711, 0.8033], ["O", 0.9533, 0.135, 0.9059], ["La", 0.0614, 0.4601, 0.7545], ["O", 0.9934, 0.5119, 0.9668], ["O", 0.2972, 0.8722, 0.8516], ["La", 0.9109, 0.4485, 0.8281], ["O", 0.2903, 0.4929, 0.8422], ["O", 0.6569, 0.337, 0.9644], ["La", 0.2835, 0.8172, 0.7981], ["O", 0.5118, 0.9322, 0.8959], ["O", 0.4055, 0.1188, 0.9104], ["La", 0.5203, 0.4601, 0.8634], ["O", 0.5456, 0.541, 0.7644], ["Al", 0.6583, 0.1645, 0.7411], ["O", 0.9824, 0.5904, 0.7296], ["La", 0.3398, 0.5013, 0.6759], ["O", 0.647, 0.8085, 0.9637], ["La", 0.708, 0.9761, 0.9269], ["La", 0.4289, 0.5907, 0.9316], ["Al", 0.9535, 0.1756, 0.8686], ["O", 0.2618, 0.4125, 0.7346], ["O", 0.2809, 0.2465, 0.6887], ["La", 0.5481, 0.9218, 0.6756], ["O", 0.748, 0.4795, 0.8578], ["O", 0.4375, 0.235, 0.8436], ["Al", 0.2098, 0.46, 0.8769], ["O", 0.2917, 0.38, 0.8978], ["O", 0.6576, 0.8375, 0.6364], ["La", 0.4916, 0.7742, 0.8583], ["O", 0.4863, 0.0504, 0.7649], ["O", 0.1629, 0.8204, 0.6338], ["O", 0.5076, 0.0171, 0.6355], ["O", 0.8282, 0.7613, 0.779], ["Al", 0.2195, 0.2381, 0.7243], ["Al", 0.5241, 0.1676, 0.9419], ["Al", 0.0927, 0.7591, 0.7152], ["O", 0.0157, 0.3692, 0.8727], ["La", 0.1751, 0.1433, 0.9293], ["O", 0.0932, 0.9224, 0.8973], ["O", 0.0159, 0.5281, 0.6342], ["O", 0.0922, 0.1913, 0.845], ["O", 0.3258, 0.6746, 0.9634], ["Al", 0.371, 0.0373, 0.7363], ["O", 0.7008, 0.0125, 0.7413], ["Al", 0.6619, 0.4934, 0.9489], ["O", 0.1402, 0.3301, 0.6378], ["Al", 0.9948, 0.663, 0.9511], ["O", 0.8513, 0.2699, 0.7227], ["O", 0.302, 0.1552, 0.7436], ["La", 0.751, 0.5544, 0.7424], ["O", 0.9443, 0.8287, 0.8407], ["La", 0.9459, 0.35, 0.9282], ["O", 0.0012, 0.9978, 0.9626], ["O", 0.9878, 0.9849, 0.6357], ["Al", 0.1739, 0.3386, 0.8192], ["Al", 0.7253, 0.0585, 0.8189], ["O", 0.7068, 0.3263, 0.6358], ["O", 0.2811, 0.6288, 0.8942], ["La", 0.9352, 0.3212, 0.6645], ["La", 0.1855, 0.0204, 0.8503], ["O", 0.6941, 0.2149, 0.918], ["O", 0.3223, 0.6769, 0.6376], ["O", 0.9872, 0.6255, 0.9146], ["O", 0.3658, 0.1729, 0.9638], ["O", 0.532, 0.7174, 0.6933], ["O", 0.7052, 0.2147, 0.8184], ["O", 0.2939, 0.3356, 0.7932], ["O", 0.8265, 0.6439, 0.9644], ["O", 0.5463, 0.9056, 0.8125], ["La", 0.586, 0.1609, 0.8719], ["La", 0.6035, 0.799, 0.7712], ["O", 0.5182, 0.4948, 0.967], ["O", 0.6299, 0.5001, 0.9128], ["O", 0.501, 0.4923, 0.6384], ["O", 0.8369, 0.1701, 0.9639], ["La", 0.8527, 0.7147, 0.8869], ["Al", 0.3631, 0.48, 0.7675], ["O", 0.6297, 0.7468, 0.896], ["O", 0.8134, 0.0618, 0.6828], ["O", 0.5108, 0.0165, 0.9622]]}, "definitions": "The barrier for holes is the channel's valence edge less the insulator's, and that for electrons is the insulator's conduction edge less the channel's. By our own rule, the glass's valence edge passes over one filled level for every 20 anions, which in oxides usually puts it 0.2 to 0.7 eV under the highest, and with nitrogen can put it further. Its conduction edge passes over up to as many empty levels that are spread over fewer than ten atoms.", "run_times": ["r²SCAN and HSE06 on the channel's crystal (8 atoms): 8 s on 16 vCPUs (Intel Xeon).", "melt, quench and vibrations of the glass with PET-MAD, 6 runs (100 atoms): 806 to 864 s each on 4 vCPUs (Intel Xeon).", "r²SCAN relaxation of the glass in the DFT code, 6 runs (100 atoms): 93 to 363 s each on 16 vCPUs (AMD EPYC, Intel Xeon).", "levels of the glass in the DFT code, once with HSE06 and twice with dielectric-dependent PBE0, 6 runs (100 atoms): 216 to 385 s each on 16 vCPUs (AMD EPYC).", "melt and quench of the insulator on the channel with PET-MAD, 10 runs (275 atoms): 606 to 1,588 s each on 16 vCPUs (AMD EPYC, Intel Xeon).", "r²SCAN relaxation of the stack in the DFT code, 10 runs (371 atoms): 227 to 747 s each on 16 vCPUs (AMD EPYC, Intel Xeon)."]}